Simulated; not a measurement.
{"formula": "TaCoIr", "space_group": "P6_3/mmc", "property": "relaxed structure and formation energy", "method": {"name": "r²SCAN", "program": "our DFT code", "known_error": "On magnetic metals in our tests, it missed measured formation enthalpies by 0.08 eV per atom and volumes by 2% on average. Its competing phases and elements may have used one too. Put on one zero, their energies agreed within 0.13 meV per atom in nine of ten, but about one magnetic run in fifty ended in another state."}, "notes": ["A learned potential took the relaxation's first steps, and DFT finished it. No distortion of lower symmetry was looked for, except any that an order of spins or orbitals brings, so the crystal may be unstable against one.", "The values with spin–orbit coupling rest on a further run, with no atom moved and the spins started along c. All the others leave it out. In our tests on six compounds, our DFT code and VASP differed by 0.01 eV per atom on average in the coupling's effect on the formation energy.", "The hull is built from a list of measured and predicted phases of these elements, in the same method. Most of those were relaxed by a learned potential and then loosely by DFT, which in a few left the potential's cell as it was.", "In our tests the cohesive energies of 22 transition metals missed by 0.4 eV per atom on average, and a compound carries its elements' errors in proportion.", "The states at the Fermi level are averaged over about 0.1 eV.", "The formation energy is relative to bcc Ta, ferromagnetic fcc Co (lower in r²SCAN than its usual form) and fcc Ir.", "Our list of phases has no other structure of this formula, so none was compared.", "r²SCAN puts the magnetic metals Cr, Fe and Co too low in energy beside many of their compounds, so one that has been made can seem unstable, most of all where that element is among its competing phases. In our tests, the formation energies of CoSb, Co₂P, Zr₂Co, HfCo₂, FeGe, FeSi and Cr₃Si lay about 0.1 to 0.2 eV per atom above measured ones, but those of Pt's alloys with Cr or Fe (CrPt₃, FePt, FePt₃ and Fe₃Pt) lay about as far below.", "r²SCAN can give a metal moments that are too large, or that the real one lacks, and can choose the wrong order."], "values": {"formation_energy_eV_per_atom": -0.433, "energy_above_hull_meV_per_atom": 1, "cohesive_energy_eV_per_atom": 7.04, "band_gap_eV": 0.0, "states_at_fermi_level_per_eV_per_atom": 0.58, "unenhanced_sommerfeld_coefficient_mJ_per_K2_per_mol_of_atoms": 1.37, "density_g_per_cm3": 17.21, "volume_Å3_per_atom": 13.9, "magnetic_order": "antiferromagnetic", "kind_of_order_is_decided_in_this_method": true, "net_moment_μB_per_formula_unit": 0.0, "formation_energy_with_spin_orbit_eV_per_atom": -0.444, "band_gap_with_spin_orbit_eV": 0.0, "states_at_fermi_level_with_spin_orbit_per_eV_per_atom": 0.58, "dimensions_of_bonding": 3, "is_polar": false, "nearest_neighbours_Å": {"Ta–Co": 2.45, "Ir–Ir": 2.67}, "neighbours": {"Ta": "5 Co (3 at 2.45 and 2 at 2.67 Å) and 6 Ir at 2.79 Å", "Co": "5 Ta (3 at 2.45 and 2 at 2.67 Å) and 6 Ir at 2.79 Å", "Ir": "2 Ir at 2.67 Å, 6 Ta at 2.79 Å and 6 Co at 2.79 Å"}, "shortest_distances_of_other_pairs_Å": {"Ta–Ta": 3.63, "Co–Co": 3.63}, "lowest_mixture_of_other_formulas": [{"formula": "TaIr", "space_group": "Cmcm", "share_of_atoms": 0.667, "formation_energy_eV_per_atom": -0.652, "structure_is_by_analogy": true}, {"formula": "Co", "share_of_atoms": 0.333}], "energy_above_that_mixture_meV_per_atom": 1}, "structure": {"cell": {"a": 4.244, "c": 5.344}, "sites": [["Ta", "2c", "1/3", "2/3", 0.25], ["Co", "2d", "1/3", "2/3", 0.75], ["Ir", "2a", 0, 0, 0]], "relaxed_in": "r²SCAN", "before_relaxation": {"source": "a calculated one from the Open Quantum Materials Database", "space_group": "P6_3/mmc", "cell": {"a": 4.264, "c": 5.362}, "sites": [["Ta", "2c", "1/3", "2/3", 0.25], ["Co", "2d", "1/3", "2/3", 0.75], ["Ir", "2a", 0, 0, 0]]}}, "notes_on_the_results": {"notes": ["The TaIr in the mixture lies 11 meV per atom below a measured form, which is in space group Pmma (COD 1523600).", "The relaxed crystal is itself among the listed phases, one from OQMD."]}, "run_times": {"relaxation_and_ground_state": ["The learned potential PET-OMat, first guess at the structure, which DFT may not use (6 atoms): 12 s on 4 vCPUs (Intel Xeon).", "Our DFT code, r²SCAN single point, 10 runs: from 7 s (6 atoms, 135 k-points, spin-polarised) to 29 s (6 atoms, 1,296 k-points, spin-polarised) on 4 vCPUs (AMD EPYC), summing to 2.2 min.", "Our DFT code, r²SCAN single point, 3 runs (spin-polarised, light settings): from 14 s (12 atoms, 400 k-points) to 73 s (24 atoms, 288 k-points) on 16 vCPUs (AMD EPYC), summing to 1.9 min.", "Our DFT code, r²SCAN relaxation, 2 runs (6 atoms, spin-polarised): 10 s (567 k-points, 5 steps) and 10 s (1,296 k-points, 4 steps) on 16 vCPUs (AMD EPYC).", "Our DFT code, r²SCAN single point (12 atoms, 400 k-points, spin-polarised, light settings): 47 s on 16 vCPUs (AMD EPYC).", "Our DFT code, r²SCAN single point with band energies (6 atoms, 1,296 k-points, bands at 218 k-points, spin-polarised): 20 s on 16 vCPUs (AMD EPYC).", "Our DFT code, r²SCAN single point with density of states (6 atoms, 294 k-points, 2,352-point k-mesh for the density of states, spin-polarised): 27 s on 4 vCPUs (AMD EPYC).", "Our DFT code, r²SCAN+SOC single point with density of states (6 atoms, 294 k-points, 2,352-point k-mesh for the density of states): 88 s on 16 vCPUs (AMD EPYC).", "Together these used 88 vCPU-minutes."]}}